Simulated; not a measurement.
{"formula": "Sc5CuIn3", "space_group": "P6_3/mcm", "property": "relaxed structure and formation energy", "method": {"name": "r²SCAN", "program": "dft", "known_error": "On alloys and other crystals with few anions or none in our tests, it missed measured formation enthalpies by 0.05 eV per atom and volumes by 1.5% on average. Its competing phases and elements may have used one too. Put on one zero, their energies agreed within 0.13 meV per atom in nine of ten, but about one magnetic run in fifty ended in another state."}, "notes": ["A learned potential took the relaxation's first steps, and DFT finished it. No distortion of lower symmetry was looked for, except any that an order of spins or orbitals brings, so the crystal may be unstable against one.", "The hull is built from a list of measured and predicted phases of these elements, in the same method. Most of those were relaxed by a learned potential and then loosely by DFT, which in a few left the potential's cell as it was.", "In our tests the cohesive energies of 22 transition metals missed by 0.4 eV per atom on average, and a compound carries its elements' errors in proportion.", "The states at the Fermi level are averaged over about 0.1 eV.", "A label such as Sc1 counts that element's sites, in the structure's order.", "The formation energy is relative to hcp Sc (ferromagnetic in r²SCAN, unlike the real metal; the moments lower it by about 40 meV per atom), fcc Cu and tetragonal In.", "Our list of phases has no other structure of this formula, so none was compared."], "values": {"formation_energy_eV_per_atom": -0.443, "energy_above_hull_meV_per_atom": 37, "cohesive_energy_eV_per_atom": 3.91, "band_gap_eV": 0.0, "states_at_fermi_level_per_eV_per_atom": 0.77, "unenhanced_sommerfeld_coefficient_mJ_per_K2_per_mol_of_atoms": 1.81, "density_g_per_cm3": 5.28, "volume_Å3_per_atom": 22.11, "magnetic_order": "none", "dimensions_of_bonding": 3, "is_polar": false, "nearest_neighbours_Å": {"Sc–Cu": 2.7, "Sc–In": 2.98}, "neighbours": {"Sc1": "6 In at 3.08 Å and 8 Sc (2 at 3.08 and 6 at 3.61 Å)", "Sc2": "2 Cu at 2.70 Å (70° apart), 5 In (2 at 2.98, 1 at 3.03 and 2 at 3.30 Å) and 4 Sc at 3.61 Å", "Cu": "6 Sc at 2.70 Å and 2 Cu at 3.08 Å", "In": "9 Sc at 2.98 to 3.30 Å and 2 In at 3.60 Å"}, "shortest_distances_of_other_pairs_Å": {"Cu–In": 3.72}, "lowest_mixture_of_other_formulas": [{"formula": "Sc2In", "space_group": "P6_3/mmc", "share_of_atoms": 0.5, "formation_energy_eV_per_atom": -0.477, "structure_is_from": "the Materials Project"}, {"formula": "Sc5Cu2In4", "space_group": "Pnma", "share_of_atoms": 0.407, "formation_energy_eV_per_atom": -0.496, "structure_is_from": "OQMD"}, {"formula": "Sc2Cu2In", "space_group": "P4/mbm", "share_of_atoms": 0.093, "formation_energy_eV_per_atom": -0.419, "structure_is_from": "the Materials Project"}], "energy_above_that_mixture_meV_per_atom": 37}, "structure": {"cell": {"a": 8.633, "c": 6.167}, "sites": [["Sc", "4d", "1/3", "2/3", 0], ["Sc", "6g", 0.2566, 0, 0.25], ["Cu", "2b", 0, 0, 0], ["In", "6g", 0.6079, 0, 0.25]], "relaxed_in": "r²SCAN", "before_relaxation": {"source": "a calculated one from the Open Quantum Materials Database", "space_group": "P6_3/mcm", "cell": {"a": 8.669, "c": 6.161}, "sites": [["Sc", "4d", "1/3", "2/3", 0], ["Sc", "6g", 0.2612, 0, 0.25], ["Cu", "2b", 0, 0, 0], ["In", "6g", 0.6111, 0, 0.25]]}}, "notes_on_the_results": {"notes": ["The relaxed crystal is itself among the listed phases, one from OQMD.", "No lower state came from starting with parallel or opposed spins."]}, "run_times": {"relaxation_and_ground_state": ["r²SCAN single point, 12 runs (18 atoms): from 10 s (96 k-points, light settings) to 6.0 min (96 k-points, spin-polarised, light settings) on 4 vCPUs, summing to 16 min.", "r²SCAN relaxation (18 atoms, 150 k-points, 6 steps): 51 s on 4 vCPUs (Intel Xeon 6975P-C).", "r²SCAN single point with band energies, 2 runs (18 atoms, 175 k-points, bands at 78 k-points): 43 to 44 s each on 4 vCPUs (AMD EPYC).", "Together these used 72 vCPU-minutes."]}}